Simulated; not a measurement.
{"formula": "EuNi2Ge2", "space_group": "I4/mmm", "property": "magnetic ground state among collinear orders", "method": {"name": "r²SCAN", "program": "dft", "known_error": "On compounds whose moments are Eu's in our tests, it told rightly whether a magnet has a net moment or is an antiferromagnet in 40 of 65, gave a net moment to 25 of the 51 antiferromagnets, and gave moments to all 6 that have no magnetic order."}, "notes": ["The moments are spins alone, and a site's is that within a sphere whose radius is about 0.4 of its atom's shortest bond.", "r²SCAN puts Eu's filled 4f levels too high, which narrows the gap of a compound of divalent Eu or closes it, and its volume can be 5% too small. It also binds trivalent Eu too weakly, by about 0.6 eV for each Eu atom beyond its usual error, in our test against measurement.", "r²SCAN can choose the wrong magnetic order in a metal."], "caution": "Some of these results are doubtful; see the notes after them.", "structure": {"cell": {"a": 4.106, "c": 10.005}, "sites": [["Eu", "2a", 0, 0, 0], ["Ni", "4d", 0, 0.5, 0.25], ["Ge", "4e", 0, 0, 0.3651]], "relaxed_in": "r²SCAN", "starting_structure": "a calculated one from the Materials Project"}, "values": {"magnetic_order": "antiferromagnetic", "kind_of_order_is_decided_in_this_method": true, "net_moment_μB_per_formula_unit": 0.0, "site_moments_μB": {"Eu": [6.71, -6.71]}, "list_of_orders": [{"order": "the ground state's order (spins opposed in none of the Eu–Eu pairs at 4.11 Å, all at 5.78 Å and none at 5.81 Å)", "energy_meV_per_magnetic_atom": -10.8}, {"order": "spins opposed in all of the Eu–Eu pairs at 4.11 Å, half at 5.78 Å and none at 5.81 Å", "energy_meV_per_magnetic_atom": -9.5}, {"order": "spins opposed in half of the Eu–Eu pairs at 4.11 Å, half at 5.78 Å and all at 5.81 Å", "energy_meV_per_magnetic_atom": -4.9}, {"order": "parallel spins", "energy_meV_per_magnetic_atom": 0}]}, "measured": ["The measured magnetic order of its Eu atoms is antiferromagnetic, at low temperature (quoted by Paramanik et al., arXiv:1611.03315, 2016).", "A real order can be non-collinear, or repeat over a longer distance than any of the few arrangements that are calculated."], "ground_state": {"method": "r²SCAN", "program": "dft", "energy_above_hull_meV_per_atom": 0}, "notes_on_the_results": {"notes": ["By their coarse meshes of k-points, the list's energies can be several meV off.", "Learned potentials relaxed some other structures of this formula and put them higher, and DFT didn't calculate them, so one may still be lower.", "Spins are parallel out to 4.11 Å, and opposed in all of the Eu–Eu pairs at 5.78 Å and in none at 5.81 Å. The spins form alternating (001) layers, 5.0 Å apart.", "This is the lowest state found from four collinear starts. The list's distances and energies, per Eu, are from rougher runs with fewer k-points, on the structure relaxed from parallel spins. With the full k-points, and relaxed only where that promised a gain, this state lies 13.6 meV per Eu below parallel spins."]}}